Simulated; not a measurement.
{"formula": "Sc3CuN", "space_group": "Cmcm", "property": "electric field gradients and quadrupole couplings", "method": {"name": "r²SCAN", "program": "dft", "known_error": "In our tests on 74 crystals, none a known magnet or with a U, 83 quadrupole couplings lay typically 10% from the measured ones, but small ones can be far off, and in four salts with nearly degenerate d orbitals Fe's Mössbauer splittings were mostly 1.6 to 3 times too large."}, "notes": ["The gradients are for atoms at rest. Vzz is the tensor's principal value of largest size. A coupling is the size of eQVzz/h, for the isotope's tabulated quadrupole moment Q (Stone, IAEA, INDC(NDS)-0833, 2021). A site's number counts its element's sites in the structure's order.", "The gradients are those of the magnetic state, whose order, uneven filling of the orbitals or slight distortion can give a site a gradient or an asymmetry that the structure's symmetry forbids. Where it makes a site's atoms differ, the largest is given. An NQR line leaves out the hyperfine field of that order, which would split it."], "caution": "Some of these results are doubtful; see the notes after them.", "values": {"sites": {"Sc1": {"Vzz_1e21_V_per_m2": -4.04, "asymmetry": 0.06, "isotope": "45Sc", "quadrupole_coupling_size_MHz": 21.5, "highest_NQR_line_MHz": 4.6}, "Sc2": {"Vzz_1e21_V_per_m2": 2.85, "asymmetry": 0.37, "isotope": "45Sc", "quadrupole_coupling_size_MHz": 15.2, "highest_NQR_line_MHz": 3.2}, "Cu": {"Vzz_1e21_V_per_m2": 3.89, "asymmetry": 0.41, "Vzz_axis": "along a", "isotope": "63Cu", "quadrupole_coupling_size_MHz": 20.7, "highest_NQR_line_MHz": 10.6}, "N": {"Vzz_1e21_V_per_m2": -0.44, "asymmetry": 0.83, "isotope": "14N", "quadrupole_coupling_size_MHz": 0.218, "highest_NQR_line_MHz": 0.209}}}, "structure": {"cell": {"a": 3.245, "b": 11.557, "c": 8.709}, "sites": [["Sc", "4c", 0, 0.0569, 0.25], ["Sc", "8f", 0, 0.3748, 0.0574], ["Cu", "4c", 0, 0.7473, 0.25], ["N", "4a", 0, 0, 0]], "relaxed_in": "r²SCAN", "starting_structure": "a calculated one from the Open Quantum Materials Database"}, "ground_state": {"method": "r²SCAN", "program": "dft", "energy_above_hull_meV_per_atom": 67, "magnetic_order": "ferromagnetic", "kind_of_order_is_decided_in_this_method": false}, "notes_on_the_results": {"notes": ["By Löwdin's projections, Cu's d orbitals hold 9.67 electrons, and dxy + dx²−y² − (dxz + dyz)/2 − dz² is −0.03, with z along the axis of Vzz. These counts move charge from anions to cations, so they compare only between sites with like neighbours, and to about 0.03 electron. A positive imbalance makes Vzz more positive, but uneven p orbitals, which aren't counted, often outweigh it.", "At Sc1, Sc2 and N, a coarser mesh of k-points may change the gradient by up to a quarter, or by 0.04 × 10²¹ V/m² where it is small.", "Where the asymmetry is near 1, Vzz's sign and axis say little.", "The remaining notes are on the crystal's structure and ground state.", "Another structure of this formula, one from OQMD in space group Imma, lies 66 meV per atom below the crystal.", "The magnetic order is undecided, since the lowest states are too close to rank with confidence. DFT often gives a metal weak moments that the real one lacks, so this one's may not be real."]}, "run_times": {"this_property": ["r²SCAN single point with electric field gradients, 2 runs (10 atoms, spin-polarised): 25 s (1,176 k-points) and 2.2 min (2,430 k-points) on 16 vCPUs.", "r²SCAN single point (10 atoms, 600 k-points, spin-polarised): 37 s on 16 vCPUs (Intel Xeon).", "Together these used 51 vCPU-minutes."]}}